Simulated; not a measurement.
{"formula": "Rb4Cd3Br10", "space_group": "I4/mmm", "property": "band gap", "method": {"name": "HSE06, without phonons or spin–orbit coupling, but for the values that name the coupling", "program": "dft", "known_error": "In our tests on 31 oxides and halides of Zn, Cd, Ga, In, Ge, Sn or Sb, HSE06's gap was nearly always narrower than the measured one, by 0.55 eV on average."}, "notes": ["The change that spin–orbit coupling makes to the gap is from HSE06 made self-consistent with it.", "Coordinates of k are in the reciprocal axes of the conventional cell."], "values": {"band_gap_eV": 2.38, "gap_type": "indirect", "valence_top_at": "zone-boundary point k = (0.5, 0.5, 0)", "conduction_bottom_at": "Γ", "least_direct_gap_eV": 2.94, "least_direct_gap_at": "Γ", "band_gap_with_spin_orbit_eV": 2.3, "least_direct_gap_with_spin_orbit_eV": 2.76}, "structure": {"cell": {"a": 5.461, "c": 38.403}, "sites": [["Rb", "4e", 0, 0, 0.3019], ["Rb", "4e", 0, 0, 0.4321], ["Cd", "2a", 0, 0, 0], ["Cd", "4e", 0, 0, 0.1442], ["Br", "4c", 0, 0.5, 0], ["Br", "4e", 0, 0, 0.071], ["Br", "4e", 0, 0, 0.2139], ["Br", "8g", 0, 0.5, 0.1383]], "relaxed_in": "r²SCAN+rVV10", "starting_structure": "a calculated one from the Alexandria database"}, "ground_state": {"method": "r²SCAN+rVV10", "program": "dft", "energy_above_hull_meV_per_atom": 37, "band_gap_eV": 1.88, "magnetic_order": "none"}, "run_times": {"this_property": ["HSE06 single point with band energies, 2 runs (17 atoms, bands at 5 k-points): 12 s (9 k-points) and 35 s (25 k-points) on 16 vCPUs.", "r²SCAN+SOC single point with band energies (17 atoms, 25 k-points, with a search for the band edges over many further k-points): 14 s on 16 vCPUs (AMD EPYC).", "HSE06+SOC single point with band energies (17 atoms, 9 k-points, bands at 1 k-point): 62 s on 32 vCPUs (Intel Xeon).", "r²SCAN single point, 2 runs (17 atoms): 8 s (25 k-points) and 12 s (81 k-points) on 4 vCPUs (Intel Xeon).", "r²SCAN single point with band energies (17 atoms, 25 k-points, bands at 30 k-points): 5 s on 16 vCPUs (AMD EPYC).", "r²SCAN single point with band energies (17 atoms, 25 k-points, bands at 10 k-points): 12 s on 4 vCPUs (Intel Xeon).", "Together these used 53 vCPU-minutes."]}}